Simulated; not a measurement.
{"formula": "NbNi2TeSe2", "space_group": "P2_1/m", "property": "optical response and colour of a metal", "method": {"name": "r²SCAN+rVV10", "program": "dft", "known_error": "In our tests on 21 metals, its reflectance near 633 nm missed the measured one by 4 percentage points in the median, but by 19 to 28 in copper, TiN and AuAl₂, and in an earlier test by 38 in VN."}, "notes": ["The spectrum is that of independent particles, without local fields or spin–orbit coupling. The free electrons' damping isn't calculated, but taken as 0.1 eV. The transitions between bands are smeared by 0.1 eV, and their lifetimes, which would smooth peaks and dips, are left out.", "A reflectance is a flat surface's at normal incidence, and the colour is that of its mirror reflection in daylight. They and ε are means over polarisations. The film is free-standing and has that mean ε, and the sunlight is AM1.5G. The sphere is far smaller than the wavelength, and a value for a range is a mean over photon energy.", "Local fields would change ε most for light polarised perpendicular to its layers.", "The lowest plasmon is taken as the first energy at which ε₁ rises through zero with an ε₂ under 2, or under 5 if that zero is sharp. The strongest peak of energy loss can lie far higher. Over 8 eV ε₁ often grazes zero, so the plasmon can be many eV wide, and another zero could have counted. Its energy hasn't been tested against measurement."], "caution": "The crystal's structure or ground state is in some doubt; see the notes after the results.", "structure": {"cell": {"a": 7.006, "b": 3.592, "c": 9.962, "beta": 105.53}, "sites": [["Ni", "2e", 0.0584, 0.25, 0.4333], ["Ni", "2e", 0.5938, 0.25, 0.0873], ["Nb", "2e", 0.2219, 0.25, 0.701], ["Te", "2e", 0.9735, 0.25, 0.1685], ["Se", "2e", 0.5731, 0.25, 0.8445], ["Se", "2e", 0.7208, 0.25, 0.4861]], "relaxed_in": "r²SCAN+rVV10", "starting_structure": "a calculated one from the Open Quantum Materials Database"}, "values": {"unscreened_plasma_energy_of_free_electrons_eV": 1.84, "least_unscreened_plasma_energy_over_polarisations_eV": 1.03, "polarisation_of_plasmon_and_onset": "in the direction in which the crystal conducts best", "lowest_plasmon_eV": 19.2, "interband_onset_eV": null, "reflectance_percent": {"450 nm": 45, "550 nm": 41, "633 nm": 43, "650 nm": 44}, "permittivity_at_633_nm": {"ε1": 8.6, "ε2": 14}, "interband_ε2": {"0.5 eV": 23, "0.75 eV": 13, "1 eV": 11, "1.25 eV": 10, "1.5 eV": 11, "2 eV": 14, "3 eV": 12, "5 eV": 6.8}, "colour_CIELAB": {"L*": 71, "a*": 1, "b*": -3, "C*": 3}, "sunlight_absorbed_by_an_opaque_piece_percent": 58, "daylight_through_a_10_nm_film_percent": 29, "width_of_hyperbolic_range_eV": 0.0, "absorption_of_a_small_sphere_in_water_um2_per_um3": {"400 to 700 nm": 12, "700 to 1350 nm": 4.4}, "mean_interband_ε2_from_800_to_2500_nm": 12}, "ground_state": {"method": "r²SCAN+rVV10", "program": "dft", "energy_above_hull_meV_per_atom": 46, "magnetic_order": "none"}, "notes_on_the_results": {"notes": ["The free electrons' plasma energy is 1.84 eV (2.5 along b, 1.6 perpendicular to the bc plane and 1.0 along c). The plasmon is given for light polarised in the direction in which the crystal conducts best. That polarisation's ε₁ first rises through zero at 0.78 eV, but with an ε₂ of 18 that is too damped to count as a plasmon. The lowest zero that is sharp, or has little loss, is the plasmon at 19.20 eV.", "Up to 8 eV, the mean ε₂ of the transitions between bands has local peaks of 17 at 2.4 eV and 8.1 at 5.5 eV. For light polarised in the direction in which the crystal conducts best, the ε₂ of the transitions between bands is already over 1 at 0.3 eV, the lowest energy that is looked at, so no onset is given. A clear window, in which it stays under 1 just above the plasmon, is looked for only where the plasmon lies under 5 eV.", "At 633 nm, by axis, ε is 1.0 + 16i along b, 9.0 + 6.6i at 29° from a and 16 + 21i at 44° from c. Depending on the polarisation, the reflectance runs from 31 to 50%, a contrast of 18 points by the unrounded values.", "Between 0.5 and 5 eV, a small sphere of it in water absorbs with its most prominent peak at 4.28 eV, where its cross-section for each volume is 50 μm² per μm³ and ε is −1.3 + 4.9i for the polarisation that absorbs most. The sphere's plasmon needs ε₁ near −3.5 and a small ε₂.", "From 2.53 eV to 4.49 eV, ε₁ is negative for one polarisation and positive for another, and that is the widest of several such stretches. But to count as hyperbolic it has to be larger in size than ε₂ in both, and no such range is 0.05 eV wide. Within that stretch it comes nearest at 3.08 eV, where ε is −6.2 + 13i at 40° from c and 6.5 + 6.0i at 24° from a.", "The remaining notes are on the crystal's structure and ground state.", "Another structure of this formula, one from OQMD in space group P2_1/m too but with its atoms arranged differently, lies 21 meV per atom below the crystal."]}, "run_times": {"this_property": ["r²SCAN+rVV10 single point with independent-particle optics (12 atoms, 240 k-points, 60-point k-mesh for the optics, 198 bands, k·p interpolation between the k-points): 1.9 min on 16 vCPUs (Intel Xeon)."]}}